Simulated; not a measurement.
{"formula": "Na3Mg2RuO6", "space_group": "C2/m", "property": "band gap and magnetic moments under pressure", "method": {"name": "r²SCAN, from cells of slightly less and more volume with the shape and atoms relaxed, at 0 K", "program": "dft", "known_error": "In our tests of r²SCAN on nine mostly stiff crystals without moments, the gap's dE/d ln V was on average 1.0 eV from the measured one and its dE/dP 7 meV per GPa, though a soft crystal's error per GPa can be many times that, and those tests say nothing of a magnet's slopes."}, "notes": ["The remaining notes are on the crystal's structure and ground state.", "A non-collinear magnetic order, of which none was calculated, may be lower.", "r²SCAN can choose the wrong magnetic order, or give one to a crystal that really has none."], "caution": "Some of these results are doubtful; see the notes after them.", "values": {"gap_slope_with_pressure_meV_per_GPa": -4.9, "gap_slope_with_log_volume_eV": 0.55, "least_direct_gap_slope_with_log_volume_eV": 0.48, "log_moment_slope_with_log_volume": 0.05, "hydrostatic_bulk_modulus_GPa": 111}, "structure": {"cell": {"a": 5.264, "b": 9.114, "c": 5.605, "beta": 108.34}, "sites": [["Na", "2a", 0, 0, 0], ["Na", "4g", 0, 0.3305, 0], ["Mg", "4h", 0, 0.1665, 0.5], ["Ru", "2d", 0, 0.5, 0.5], ["O", "4i", 0.2524, 0, 0.702], ["O", "8j", 0.2256, 0.342, 0.7032]], "relaxed_in": "r²SCAN", "starting_structure": "a calculated one, made by putting other elements into a structure from the Materials Project or the Crystallography Open Database and relaxing it with the learned potential PET-OMat"}, "ground_state": {"method": "r²SCAN", "program": "dft", "energy_above_hull_meV_per_atom": 0, "band_gap_eV": 1.56, "magnetic_order": "antiferromagnetic"}, "notes_on_the_results": {"notes": ["With 2% less and more volume (steps of 0.02 in ln V), and the shape and atoms relaxed, in the same magnetic order, the pressure changes by +2.32 and −2.12 GPa, which is a bulk modulus of 111 GPa. Each 1% of volume changes a by 0.30%, b by 0.29% and c by 0.41%, and the angles too.", "The r²SCAN gap changes by −11 meV when squeezed and by +11 meV when stretched, so dE/d ln V is 0.55 eV and dE/dP is −4.9 meV per GPa.", "The least direct gap changes by −10 meV when squeezed and by +9 meV when stretched, so its dE/d ln V is 0.48 eV and its dE/dP is −4.3 meV per GPa.", "The integral of the spin density's size, which is 0.26 μB per atom, changes by −0.11% when squeezed and by +0.11% when stretched, so d ln m/d ln V is 0.05.", "A slope of under 1 eV in the volume is within the method's error, so even its sign is unsure.", "The remaining notes are on the crystal's structure and ground state.", "Without a U, the gap in r²SCAN of a compound with moments on an open d shell can be several times too narrow.", "The ground state leaves out spin–orbit coupling, which is strong on Ru, and can change or remove the moments, and with them the order and any gap."]}, "run_times": {"this_property": ["r²SCAN relaxation in a fixed cell, 7 runs (24 atoms, 144 k-points, spin-polarised): from 12 s (2 steps) to 36 s (4 steps) on 16 vCPUs, summing to 2.4 min.", "r²SCAN single point with band energies, 3 runs (24 atoms, 144 k-points, spin-polarised): from 21 s to 38 s (both of those: bands at 41 k-points) on 16 vCPUs (Intel Xeon), summing to 80 s.", "Together these used 59 vCPU-minutes."]}}